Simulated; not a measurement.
{"formula": "BiAl2SbO8", "space_group": "Cmmm", "property": "relaxed structure and formation energy", "method": {"name": "r²SCAN", "program": "dft", "known_error": "On oxides and halides in our tests, it missed measured formation enthalpies by 0.07 eV per atom and volumes by 1% on average. Its competing phases and elements may have used any of our builds. Put on one zero, their energies agreed within 0.13 meV per atom in nine of ten, but about one magnetic run in fifty ended in another state."}, "notes": ["A learned potential took the relaxation's first steps, and DFT finished it. No distortion of lower symmetry was looked for, except any that an order of spins or orbitals brings, so the crystal may be unstable against one.", "The values with spin–orbit coupling rest on a further run, with no atom moved. All the others leave it out. In our tests on four compounds of Pb, formation energies lay 0.12 eV per atom below measured enthalpies on average without the coupling, and 0.03 below with it.", "The hull is built from a list of measured and predicted phases of these elements, in the same method. Most of those were relaxed by a learned potential and then loosely by DFT, which in a few left the potential's cell as it was.", "Without spin–orbit coupling, which lowers free atoms of Tl, Pb, Bi and Po, the cohesive energy is too high.", "A label such as O1 counts that element's sites, in the structure's order.", "Our list of phases has no other structure of this formula, so none was compared.", "The gap in r²SCAN is typically 20 to 30% too narrow, by our tests."], "values": {"formation_energy_eV_per_atom": -2.07, "energy_above_hull_meV_per_atom": 69, "cohesive_energy_eV_per_atom": 4.96, "band_gap_eV": 1.11, "gap_is_direct": true, "least_direct_gap_eV": 1.11, "density_g_per_cm3": 6.66, "volume_Å3_per_atom": 10.66, "magnetic_order": "none", "formation_energy_with_spin_orbit_eV_per_atom": -2.027, "band_gap_with_spin_orbit_eV": 1.15, "least_direct_gap_with_spin_orbit_eV": 1.15, "dimensions_of_bonding": 3, "is_polar": false, "nearest_neighbours_Å": {"Al–O": 1.9, "Sb–O": 1.97, "Bi–O": 2.05}, "neighbours": {"Bi": "6 O (2 at 2.05 and 4 at 2.11 Å) [BiO₆ octahedron, angles 79 to 101°]", "Al": "6 O (2 at 1.90, 2 at 1.93 and 2 at 1.96 Å) [AlO₆ octahedron, angles 71 to 105°]", "Sb": "6 O (2 at 1.97 and 4 at 1.99 Å) [SbO₆ octahedron, angles 85 to 95°]", "O1": "2 Al at 1.96 Å and 1 Bi at 2.05 Å", "O2": "2 Al at 1.93 Å and 1 Sb at 1.97 Å", "O3": "1 Al at 1.90 Å, 1 Sb at 1.99 Å and 1 Bi at 2.11 Å"}, "shortest_distances_of_other_pairs_Å": {"Al–Al": 3.0, "Bi–Sb": 3.09, "Al–Sb": 3.52, "Bi–Al": 3.56}, "lowest_mixture_of_other_formulas": [{"formula": "BiSbO4", "space_group": "C2/c", "share_of_atoms": 0.5, "formation_energy_eV_per_atom": -1.516, "structure_is_from": "the Materials Project"}, {"formula": "Al2O3", "space_group": "R-3c", "share_of_atoms": 0.417, "formation_energy_eV_per_atom": -3.308, "structure_is_from": "the Materials Project"}, {"formula": "O2", "space_group": "C2/m", "share_of_atoms": 0.083, "formation_energy_eV_per_atom": -0.028, "structure_is_from": "the Materials Project"}], "energy_above_that_mixture_meV_per_atom": 69}, "structure": {"cell": {"a": 6.374, "b": 6.487, "c": 6.188}, "sites": [["Bi", "2a", 0, 0, 0], ["Al", "4l", 0, 0.5, 0.2579], ["Sb", "2d", 0, 0, 0.5], ["O", "4g", 0.321, 0, 0], ["O", "4h", 0.309, 0, 0.5], ["O", "8n", 0, 0.2065, 0.2625]], "relaxed_in": "r²SCAN", "before_relaxation": {"source": "a calculated one from the Alexandria database", "space_group": "Cmmm", "cell": {"a": 6.456, "b": 6.581, "c": 6.266}, "sites": [["Bi", "2a", 0, 0, 0], ["Al", "4l", 0, 0.5, 0.2584], ["Sb", "2d", 0, 0, 0.5], ["O", "4g", 0.3242, 0, 0], ["O", "4h", 0.3102, 0, 0.5], ["O", "8n", 0, 0.2072, 0.2639]]}}, "notes_on_the_results": {"notes": ["Through its 6 O, Bi shares edges with 2 Sb, and corners with 8 Al. Through its 6 O, Al shares edges with 2 Al, and corners with 4 Bi and 4 Sb. Through its 6 O, Sb shares edges with 2 Bi, and corners with 8 Al.", "The formation energy is relative to rhombohedral Bi, fcc Al, rhombohedral Sb and O₂ molecules.", "No moments survive from a start with parallel spins.", "The band gap is direct, at Γ."]}, "run_times": {"relaxation_and_ground_state": ["The learned potential PET-MAD, first guess at the structure, which DFT may not use (12 atoms): 12 s on 4 vCPUs (AMD EPYC).", "r²SCAN single point, 3 runs (12 atoms): from 5 s (54 k-points) to 12 s (300 k-points) on 4 vCPUs (AMD EPYC), summing to 28 s.", "r²SCAN relaxation (12 atoms, 72 k-points, 6 steps): 13 s on 4 vCPUs (AMD EPYC).", "r²SCAN single point with band energies, 2 runs (12 atoms, 72 k-points): 6 s (bands at 4 k-points) and 12 s (bands at 100 k-points) on 4 vCPUs (AMD EPYC).", "r²SCAN+SOC single point with band energies (12 atoms, 54 k-points, bands at 9 k-points): 11 s on 4 vCPUs (AMD EPYC).", "Together these used 5.5 vCPU-minutes."]}}